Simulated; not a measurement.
{"formula": "Hf2Ni2Sn", "space_group": "Cmmm", "property": "Mössbauer parameters", "of": {"nucleus": "119Sn"}, "method": {"name": "r²SCAN", "program": "dft", "known_error": "In our tests its isomer shifts missed 27 measured ones by 0.12 mm/s on average, and its splittings were typically a quarter off, and too large for tin(II)."}, "notes": ["The parameters are for atoms at rest. Velocities are for the γ ray of 23.87 keV. The splitting has the sign of eQVzz, for the excited level's tabulated quadrupole moment Q of −132 mb (Stone, IAEA, INDC(NDS)-0833, 2021).", "The isomer shift is against CaSnO₃ or SnO₂, from the density at the nucleus by a straight line that is fitted to the measured shifts of 27 sites. How well it ranks similar crystals hasn't been tested.", "Spin–orbit coupling is left out, which can move the gradients at and beside Hf and Sn. In our tests it moved some heavy elements' by next to nothing, and Bi's in Bi₂Se₃ by over half."], "structure": {"cell": {"a": 4.008, "b": 13.063, "c": 3.281}, "sites": [["Hf", "4i", 0, 0.144, 0], ["Ni", "4j", 0, 0.304, 0.5], ["Sn", "2c", 0.5, 0, 0.5]], "relaxed_in": "r²SCAN", "starting_structure": "a calculated one from the Alexandria database"}, "values": {"sites": {"Sn": {"isomer_shift_mm_per_s": 1.66, "quadrupole_splitting_mm_per_s": 1.48, "Vzz_1e21_V_per_m2": -16.3, "asymmetry": 0.8, "Vzz_axis": "along b (towards a neighbouring Ni)"}}}, "ground_state": {"method": "r²SCAN", "program": "dft", "energy_above_hull_meV_per_atom": 75, "magnetic_order": "none"}, "notes_on_the_results": {"notes": ["By Löwdin's projections, Sn's valence shell holds 1.37 s and 3.13 p electrons, of which the p orbital along the axis of Vzz holds 1.14 electrons, and the two across it 1.00 each on average. These counts move charge from anions to cations, so they compare only between sites with like neighbours, and to about 0.03 electron. In our tests an imbalance of under 0.2 electron followed the gradient poorly. In a few test crystals an s electron was worth about +3.6 mm/s of shift, and a p electron −0.4.", "The remaining notes are on the crystal's structure and ground state.", "Another structure of this formula, one from the Materials Project in space group P4_2/mnm, lies 45 meV per atom below the crystal."]}, "run_times": {"this_property": ["r²SCAN single point with electric field gradients (5 atoms, 4,480 k-points): 29 s on 16 vCPUs (Intel Xeon).", "r²SCAN single point with electric field gradients (5 atoms, 2,160 k-points): 39 s on 4 vCPUs (Intel Xeon).", "r²SCAN single point (5 atoms, 960 k-points): 2.1 min on 4 vCPUs (Intel Xeon).", "Together these used 19 vCPU-minutes."]}}